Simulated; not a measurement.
{"formula": "Mn2Rh3Zn", "space_group": "Cmmm", "property": "electric field gradients and quadrupole couplings", "method": {"name": "r²SCAN", "program": "dft", "known_error": "In our tests on 74 crystals, none a known magnet or with a U, 83 quadrupole couplings lay typically 10% from the measured ones, but small ones can be far off, and in four salts with nearly degenerate d orbitals Fe's Mössbauer splittings were mostly 1.6 to 3 times too large."}, "notes": ["The gradients are for atoms at rest. Vzz is the tensor's principal value of largest size. A coupling is the size of eQVzz/h, for the isotope's tabulated quadrupole moment Q (Stone, IAEA, INDC(NDS)-0833, 2021). A site's number counts its element's sites in the structure's order.", "The remaining notes are on the crystal's structure and ground state.", "r²SCAN can give a metal moments that are too large, or that the real one lacks, and can choose the wrong order.", "r²SCAN's large moments on Mn made several metals' volumes over 5% too large in our tests."], "caution": "Some of these results are doubtful; see the notes after them.", "values": {"sites": {"Mn1": {"Vzz_1e21_V_per_m2": -0.32, "asymmetry": 0.12, "Vzz_axis": "along b", "isotope": "55Mn", "quadrupole_coupling_size_MHz": 2.57, "highest_NQR_line_MHz": 0.77}, "Mn2": {"Vzz_1e21_V_per_m2": -0.58, "asymmetry": 0.27, "Vzz_axis": "along c", "isotope": "55Mn", "quadrupole_coupling_size_MHz": 4.61, "highest_NQR_line_MHz": 1.36}, "Mn3": {"Vzz_1e21_V_per_m2": 0.45, "asymmetry": 0.06, "Vzz_axis": "towards a neighbouring Rh", "isotope": "55Mn", "quadrupole_coupling_size_MHz": 3.59, "highest_NQR_line_MHz": 1.08}, "Rh1": {"Vzz_1e21_V_per_m2": -2.02, "asymmetry": 0.26}, "Rh2": {"Vzz_1e21_V_per_m2": 1.85, "asymmetry": 0.39}, "Zn": {"Vzz_1e21_V_per_m2": -0.19, "asymmetry": 0.43, "isotope": "67Zn", "quadrupole_coupling_size_MHz": 0.575, "highest_NQR_line_MHz": 0.167}}}, "structure": {"cell": {"a": 4.281, "b": 12.834, "c": 5.98}, "sites": [["Mn", "2a", 0, 0, 0], ["Mn", "2d", 0, 0, 0.5], ["Mn", "4i", 0, 0.3337, 0], ["Rh", "4l", 0, 0.5, 0.2505], ["Rh", "8n", 0, 0.1674, 0.252], ["Zn", "4j", 0, 0.3346, 0.5]], "relaxed_in": "r²SCAN", "starting_structure": "a calculated one from the Alexandria database"}, "ground_state": {"method": "r²SCAN", "program": "dft", "energy_above_hull_meV_per_atom": 5, "magnetic_order": "antiferromagnetic"}, "notes_on_the_results": {"notes": ["By Löwdin's projections, Mn1's d orbitals hold 5.50 electrons, and dxy + dx²−y² − (dxz + dyz)/2 − dz² is 0.00, with z along the axis of Vzz; Mn2's d orbitals hold 5.50 electrons, and dxy + dx²−y² − (dxz + dyz)/2 − dz² is −0.01, with z along the axis of Vzz; Mn3's d orbitals hold 5.49 electrons, and dxy + dx²−y² − (dxz + dyz)/2 − dz² is +0.02, with z along the axis of Vzz. These counts move charge from anions to cations, so they compare only between sites with like neighbours, and to about 0.03 electron. A positive imbalance makes Vzz more positive, but uneven p orbitals, which aren't counted, often outweigh it.", "At Rh1, Rh2 and Zn, a coarser mesh of k-points may change the gradient by up to a quarter, or by 0.04 × 10²¹ V/m² where it is small.", "The gradients are those of the magnetic state, whose order, uneven filling of the orbitals or slight distortion can give a site a gradient or an asymmetry that the structure's symmetry forbids. Where it makes a site's atoms differ, the largest is given. Vzz runs from −2.02 to −1.51 at Rh1 and from +0.72 to +1.85 at Rh2. An NQR line leaves out the hyperfine field of that order, which would split it.", "The remaining notes are on the crystal's structure and ground state.", "In its magnetic order, a distortion shifts atoms by up to 0.01 Å, which is averaged out in the structure that is given."]}, "run_times": {"this_property": ["r²SCAN single point with electric field gradients, 2 runs (24 atoms, spin-polarised): 3.8 min (576 k-points) and 4.2 min (288 k-points) on 16 vCPUs.", "r²SCAN single point (24 atoms, 288 k-points, spin-polarised): 2.9 min on 16 vCPUs (AMD EPYC).", "Together these used 2.9 vCPU-hours."]}}